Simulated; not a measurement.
{"molecule": "Si(OMe)4", "what": "The cross section and rate for the ionisation of tetramethoxysilane by electrons, with its polarisability, in the gas", "formula": "C4H12O4Si", "ligands": {"OMe": "methoxo"}, "about": "Each species is calculated as one molecule in vacuum, in its lowest form found. Molecules are chosen to fill series, and some have never been made.", "series": ["The ions of M(OMe)4, in the gas", "The ions of Si(OMe)3X, in the gas", "The ions of SiX4, in the gas", "The ions of SiH₄₋ₙ(OMe)ₙ, in the gas", "The ions of SiMe₄₋ₙ(OMe)ₙ, in the gas", "The ions of SiEt₄₋ₙ(OMe)ₙ, in the gas", "The ions of SiF₄₋ₙ(OMe)ₙ, in the gas", "The ions of SiCl₄₋ₙ(OMe)ₙ, in the gas", "The ions of SiBr₄₋ₙ(OMe)ₙ, in the gas", "The ions of SiI₄₋ₙ(OMe)ₙ, in the gas", "The ions of Si(NH2)₄₋ₙ(OMe)ₙ, in the gas", "The ions of Si(NMe2)₄₋ₙ(OMe)ₙ, in the gas", "The ions of Si(OH)₄₋ₙ(OMe)ₙ, in the gas", "The ions of Si(OMe)ₙ, in the gas", "The ions of Si(OMe)₄₋ₙ(OEt)ₙ, in the gas"], "method": {"structure": "The lowest form found of the neutral, a singlet, from starts that the learned potential OrbMol-v2 proposed. It was relaxed in ωB97X-D3(BJ), in PySCF.", "cross_section": "The binary-encounter-Bethe (BEB) model of Kim and Rudd (Phys. Rev. A 50, 3954), a formula with no fitted constant, on the binding and kinetic energies of Hartree–Fock orbitals from PySCF 2.15.1. Those are in def2-TZVP. The level with the largest share (98%) of the orbital that ωB97X-D3(BJ)'s ion lacks is moved to ωB97M-V's vertical ionisation energy, as is any that lies above that, and the others keep Hartree–Fock's energies, which are often too deep. The rates depend strongly on those levels, so they're rougher than the peak. It's the total over all the ions that a collision gives, but leaves out excitation followed by autoionisation. Orbitals of like energies are listed together. Atoms beyond Ne have that basis uncontracted, and SBKJC core potentials, after Huo and Kim (Chem. Phys. Lett. 319, 576). Ionisation from those cores is left out.", "on_G₀W₀'s_levels": "The same sum, on ωB97X-D3(BJ)'s orbitals in that basis, with their binding energies from PySCF's G₀W₀ (density-fitted, by analytic continuation), and with no level moved. Each estimates a band of the photoelectron spectrum, without spin–orbit coupling, though beyond about 20 eV a real band often breaks up into satellites. Levels that DFT puts deeper than 40 eV only keep DFT's energies, and are marked so. A level's make-up is Löwdin's, in the free atoms' orbitals.", "dipole_and_polarisability": "ωB97M-V without its VV10 term, in PySCF, with all electrons in x2c-TZVPPall and diffuse functions. The polarisability is the electronic part alone, from the dipole in small static fields."}, "checks_against_measurements": ["On 13 measured peak cross sections of main-group molecules (etchants, CO2 and halides of Si, Ga, Ge and Sn), BEB on Hartree–Fock's levels is off by a mean of 1.54 Å² (20.6%), and it misses the limits that were set beforehand (20% in values, 50% in their differences, and 85% of those with the right sign). Its mean signed error is -9.8%, and its largest is 3.71 Å². Its differences between related molecules are 38% off, and 10 of the 11 that are clearly not zero have the right sign. On those 13, BEB on G₀W₀'s levels is off by 22.7%, and misses the limits too. On 7 more (alcohols, oxides of nitrogen and C2H2), which are too few to judge, the two are off by 12.5% and 20.6%, or 16.1% and 19.5% with a rough value for SiMe4.", "The rates, and the cross sections away from the peak, aren't checked.", "On 240 measured photoelectron bands up to 20 eV, of 50 small closed-shell molecules with no metal (matched in order), G₀W₀ is off by a mean of 0.24 eV (1.6%) and at most 1.0 eV, which passes the limit of 3% that was set beforehand. On 58 measured first bands of closed shells, many with heavy atoms, G₀W₀ is off by a mean of 0.15 eV (1.3%) and at most 0.5 eV, which passes the limit of 3% that was set beforehand. Radicals' aren't checked.", "On 16 measured polarisabilities (of hydrides, halides, three metallocenes and OsO4), ωB97M-V is off by a mean of 0.31 Å³ (3.6%), which passes the limit of 6% that was set beforehand, as do its trends. It had no case like this one, so this counts as unchecked."], "vertical_ionisation_energy_eV": {"ωB97M-V": 10.44, "PBE0-D3(BJ)": 9.88, "r²SCAN-D4": 9.4, "B2GP-PLYP-D3(BJ)": 10.26, "CCSD(T)": 10.69}, "Hartree–Fock_orbitals_[binding_eV,kinetic_eV,electrons]": [[12.2, 54.6, 4, "moved to the ionisation energy"], [12.4, 51.1, 2], [12.7, 50.2, 2], [12.9, 49.5, 4], [13.4, 42.5, 2], [13.5, 47.1, 2], [16.2, 40.3, 6], [16.4, 47.8, 2], [16.8, 38.8, 4], [17.2, 36.7, 4], [18.2, 41.8, 6], [19.8, 43.0, 2], [25.0, 42.0, 6], [25.5, 39.3, 2], [36.4, 70.7, 6], [37.5, 64.0, 2], [306.8, 436.0, 8], [559.1, 794.3, 8]], "BEB_cross_section_Å²": {"12 eV": 0.266, "15 eV": 1.47, "20 eV": 4.82, "30 eV": 11.1, "50 eV": 17.0, "70 eV": 18.9, "100 eV": 19.0, "200 eV": 15.8, "500 eV": 9.62, "1000 eV": 5.91}, "its_peak": {"eV": 86, "Å²": 19.1}, "BEB_rate_coefficient_for_Maxwellian_electrons_m³_per_s": {"kT = 2 eV": {"value": 2.2e-16, "with_the_methods'_highest_and_lowest_ionisation_energies": [2e-16, 3.4e-16]}, "kT = 3 eV": {"value": 2.2e-15, "with_the_methods'_highest_and_lowest_ionisation_energies": [2.1e-15, 2.8e-15]}, "kT = 5 eV": {"value": 1.7e-14, "with_the_methods'_highest_and_lowest_ionisation_energies": [1.7e-14, 2e-14]}, "kT = 10 eV": {"value": 1.1e-13, "with_the_methods'_highest_and_lowest_ionisation_energies": [1.1e-13, 1.1e-13]}}, "on_G₀W₀'s_levels": {"G₀W₀_levels_[binding_eV,kinetic_eV,electrons,make-up]": [[10.9, 58.6, 4, "76% O 2p"], [11.1, 54.8, 2, "70% O 2p"], [11.5, 53.7, 2, "68% O 2p"], [11.8, 53.2, 4, "61% O 2p"], [12.3, 45.5, 2, "46% O 2p, 24% H 1s"], [12.4, 51.9, 2, "57% O 2p"], [15.1, 37.7, 6, "46% C 2p, 25% O 2p"], [15.3, 46.2, 2, "44% O 2p, 35% C 2p"], [15.6, 37.1, 6, "44% C 2p, 32% O 2p"], [15.9, 33.8, 2, "45% C 2p, 30% O 2p"], [16.7, 41.7, 6, "46% O 2p, 30% C 2p"], [18.2, 43.1, 2, "42% O 2p, 24% C 2p"], [22.4, 44.1, 6, "38% C 2s, 31% H 1s"], [23.0, 40.3, 2, "37% C 2s, 26% H 1s"], [31.0, 71.0, 6, "66% O 2s"], [32.0, 63.3, 2, "62% O 2s"], [280.8, 435.6, 8, "99% C 1s", "DFT's"], [522.7, 793.8, 8, "100% O 1s", "DFT's"]], "BEB_cross_section_Å²": {"12 eV": 0.291, "15 eV": 1.91, "20 eV": 6.21, "30 eV": 13.1, "50 eV": 19.5, "70 eV": 21.3, "100 eV": 21.3, "200 eV": 17.5, "500 eV": 10.6, "1000 eV": 6.48}, "its_peak": {"eV": 83, "Å²": 21.5}, "BEB_rate_coefficient_for_Maxwellian_electrons_m³_per_s": {"kT = 2 eV": 2.9e-16, "kT = 3 eV": 2.9e-15, "kT = 5 eV": 2.2e-14, "kT = 10 eV": 1.3e-13}, "agreement": "Its first level, at 10.88 eV, is 4% above ωB97M-V's vertical ionisation energy. Its peak is 12% above that on Hartree–Fock's levels, and its rate at kT = 3 eV is 29% above theirs."}, "in_ωB97M-V": {"dipole_moment_D": 0.01, "mean_polarisability_Å³": 13.1}, "atoms_in_ωB97X-D3(BJ)_Å": "Si 0.000 0.000 0.000; C 2.223 0.552 1.372; O 1.429 0.754 0.213; H 2.527 -0.503 1.465; H 3.125 1.178 1.285; H 1.678 0.845 2.286; C -1.712 1.799 0.982; O -1.160 0.492 1.033; H -2.455 1.891 1.788; H -2.207 1.981 0.015; H -0.933 2.567 1.130; C 0.314 0.159 -2.647; O -0.513 0.344 -1.508; H 0.625 -0.895 -2.747; H -0.262 0.443 -3.541; H 1.216 0.788 -2.587; C -0.824 -2.524 0.287; O 0.244 -1.589 0.261; H -0.403 -3.525 0.462; H -1.369 -2.534 -0.673; H -1.537 -2.288 1.094", "run_times": ["ωB97X-D3(BJ) relaxations of a neutral species, with its vibrations, and its single points in four functionals and with spin–orbit coupling, and its ions at that structure, its Hartree–Fock orbitals and its dipole in small fields, in PySCF (21 atoms): 1,363 s on 8 vCPUs (AMD EPYC).", "ωB97X-D3(BJ) single points of a neutral and its cation, with the neutral's Hartree–Fock orbitals and G0W0 levels, in PySCF (21 atoms): 193 s on 8 vCPUs (AMD EPYC)."]}